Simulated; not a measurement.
{"formula": "Zr3Ru4P4", "space_group": "Immm", "property": "plasma frequency and Fermi velocity", "method": {"name": "r²SCAN", "program": "The DFT code and BoltzTraP2 26.3.1", "known_error": "In our tests on 28 metals, its plasma frequencies missed the measured ones by 13% in the median and were mostly too high, most of all in the magnets Fe and FeSn, at 1.7 and 2.6 times the measured."}, "notes": ["BoltzTraP2 interpolated the bands from 1513 irreducible k-points. The sums over the Fermi surface are at 300 K, without spin–orbit coupling. The plasma frequency is Drude's, unscreened. All electrons are taken to have one mean free path λ, which isn't calculated. Correlations that make electrons heavier are left out."], "values": {"plasma_frequency_eV": 3.31, "rms_fermi_velocity_1e5_m_per_s": 3.98, "resistivity_times_mean_free_path_1e-16_ohm_m2": 18.8, "lowest_plasma_frequency_eV": 2.36, "highest_plasma_frequency_eV": 3.97, "resistivity_times_mean_free_path_along_best_axis_1e-16_ohm_m2": 13.5, "resistivity_times_mean_free_path_along_worst_axis_1e-16_ohm_m2": 35.8}, "structure": {"cell": {"a": 3.811, "b": 6.865, "c": 12.64}, "sites": [["Zr", "2a", 0, 0, 0], ["Zr", "4j", 0.5, 0, 0.3821], ["Ru", "8l", 0, 0.299, 0.3258], ["P", "4h", 0, 0.2083, 0.5], ["P", "4i", 0, 0, 0.2205]], "relaxed_in": "r²SCAN", "starting_structure": "a calculated one from the Alexandria database"}, "ground_state": {"method": "r²SCAN", "program": "dft", "energy_above_hull_meV_per_atom": 42, "magnetic_order": "none"}, "notes_on_the_results": {"notes": ["The plasma frequency is 3.97 eV along a, 3.40 along c and 2.36 along b, with a root mean square of 3.31. On their own k-mesh, these sums have 0.40 states per eV and atom at the Fermi level.", "The resistivity times λ is 13.5 × 10⁻¹⁶ Ω m² along a, 17.5 along c and 35.8 along b, with a harmonic mean of 18.8."]}, "run_times": {"this_property": ["r²SCAN single point with band energies, 7 runs (11 atoms, 300 k-points): from 8 s (bands at 93 k-points) to 33 s (bands at 1,513 k-points) on 16 vCPUs (AMD EPYC), summing to 2.2 min.", "BoltzTraP2, band interpolation and Boltzmann transport, 4 runs (11 atoms): from 4 s (5 bands, 93 irreducible k-points) to 13 s (6 bands, 1,513 irreducible k-points) on 4 vCPUs (AMD EPYC), summing to 25 s.", "Together these used 37 vCPU-minutes."]}}